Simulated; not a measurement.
{"formula": "HfS2", "space_group": "P-3m1", "property": "point defect", "of": {"defect": "interstitial Li"}, "method": {"name": "r²SCAN+rVV10 supercell at one k-point, searched from several starting structures in PBEsol, corrected for its size, and set against HSE06's band edges", "program": "VASP 6.6.1, with our DFT code for the band edges and the permittivity, and pydefect 0.10.1 for the correction", "known_error": "This sort of defect wasn't checked systematically, but donors' levels deeper than 0.1 eV were 0.4 eV from measured ones on average, and anion vacancies' 0.6 eV; formation energies were 0.5 eV off for Schottky and Frenkel pairs, nearly all in halides, and a like calculation of neutral oxygen vacancies was 0.8 eV off."}, "notes": ["Charges from +1 to −1 were calculated, in a supercell of 54 atoms whose images lie 10.9 Å apart. There, at one mean-value k-point, away from Γ, VASP relaxed eight defect structures with PBEsol, and then, with r²SCAN+rVV10, the best at each charge that the defect held. A relaxation stops, often at its first step in the second functional, once it is predicted to gain under 4 meV more in the first or 8 meV in the second, and that gain is counted. One that runs out of steps may have up to 50 meV left. The size correction (after Kumagai and Oba) uses a static permittivity of 5 to 36 by axis.", "Only the nearest neighbours are listed, so longer bonds may be left out.", "The remaining notes are on the crystal's structure and ground state.", "A crystal with this formula and space group has been made, but this one began from another, predicted structure, and needn't have the same arrangement of atoms.", "The gap in r²SCAN+rVV10 is typically 20 to 30% too narrow, by our tests."], "caution": "The crystal's structure or ground state is in some doubt; see the notes after the results.", "values": {"host_band_gap_eV": 1.86, "stable_charges": [1, 0], "transition_levels": [{"charges": "+1/0", "above_valence_band_eV": 1.83, "below_conduction_band_eV": 0.02, "kind": "shallow donor"}], "formation_energy_with_fermi_level_at_valence_band_top_eV": {"+1": -1.75, "0": 0.08}, "formation_energy_with_fermi_level_in_mid_gap_eV": -0.83, "growth_for_these_energies": {"favours_the_defect": "most", "chemical_potentials_from_elements_at_0_K_eV": {"Li": -1.65}, "in_equilibrium_with": ["solid LiHf₄S₈ from Alexandria"]}}, "structure": {"cell": {"a": 3.63, "c": 5.88}, "sites": [["Hf", "1a", 0, 0, 0], ["S", "2d", "1/3", "2/3", 0.2446]], "relaxed_in": "r²SCAN+rVV10", "starting_structure": "a guess, made by putting other elements into another crystal's structure, and relaxing or resizing it with learned potentials"}, "ground_state": {"method": "r²SCAN+rVV10", "program": "our DFT code", "energy_above_hull_meV_per_atom": 0, "magnetic_order": "none"}, "notes_on_the_results": {"notes": ["Aligned by the mean electrostatic potential, HSE06's valence-band top lies 0.30 eV below r²SCAN+rVV10's, and its conduction-band bottom 0.20 eV above r²SCAN+rVV10's, whose gap is 1.35 eV with the supercell's settings. These values leave out spin–orbit coupling, which hardly changes the ground state's gap. Unless it is said below, a deep level stays put while those edges move, so its depth changes by that edge's shift.", "The level (+1/0) is shallow: no deeper state of its electron was found by a search that began in PBEsol, and a hydrogen-like model with a calculated band mass of 0.63 free-electron masses binds it by roughly 0.024 eV.", "At a charge of +1, it has 6 S at 2.56 to 2.60 Å.", "From its element at 0 K, whatever else that would form, it costs 1.65 eV less.", "With the Fermi level less than 1.75 eV above the valence-band top its energy is below zero, so it would form until it had pushed the Fermi level back.", "The remaining notes are on the crystal's structure and ground state.", "The crystal's relaxation began in space group P-3m1 with 9 atoms in the primitive cell, and ended within 0.03 Å of a smaller cell in that group.", "Only estimates put some other structures of this formula higher, so one may still be lower. They rest on stored DFT results in our DFT code's r²SCAN, shifted by a fit to the scale of our DFT code's r²SCAN+rVV10. Only the shift depends on structures that a learned potential relaxed."]}, "run_times": {"this_property": ["Our DFT code, r²SCAN single point, 2 runs (3 atoms): 4 s (196 k-points) and 5 s (700 k-points) on 4 vCPUs (AMD EPYC).", "Our DFT code, r²SCAN single point with band energies, 3 runs (3 atoms): from 6 s (196 k-points, bands at 119 k-points) to 6 s (320 k-points, bands at 4 k-points) on 4 vCPUs (AMD EPYC), summing to 18 s.", "Our DFT code, HSE06 single point with band energies (3 atoms, 288 k-points, bands at 4 k-points): 49 s on 16 vCPUs (Intel Xeon).", "Our DFT code, r²SCAN DFPT Γ-point phonons, permittivity and Born charges with their ground state (3 atoms, 288 k-points, further k-points of its own for the field's response): 27 s on 4 vCPUs (AMD EPYC).", "pydefect, finite-size charge corrections, 8 runs: 2 to 3 s each on 4 vCPUs, summing to 21 s.", "Its runs, timed or not, include those on the perfect crystal, and any on an element, but not those behind its hull of competing phases."]}}